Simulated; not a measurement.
{"formula": "PuNi2Si2", "space_group": "I4/mmm", "property": "Bader charges", "method": {"name": "r²SCAN, with Bader's analysis of the density", "program": "our DFT code", "known_error": "In our tests on over 100 crystals, our DFT code's and VASP's mean charges of an element differed by 0.01 e in the median, and by about 0.3 e at most, in perchlorates, where our DFT code's match a calculation with all the electrons."}, "notes": ["A Bader charge is not an oxidation state: in a salt it's usually smaller, and in an alloy it also counts how the atoms share the space.", "Our own script averages the atoms' charges, and gives any maximum of the density on a bond between two like atoms of a non-metal or metalloid to those atoms.", "Electrons between the atoms, as in an electride, count as an atom's unless the density has a maximum there.", "The values leave out spin–orbit coupling.", "The remaining notes are on the crystal's structure and ground state.", "A partly filled 5f shell has several states in r²SCAN, and a calculation can end in one that is up to 0.1 eV per atom above the lowest, with another gap and another ranking of the magnetic orders. In our tests, r²SCAN's volumes for metals with moments on plutonium ran from 6% too small to 10% too large.", "The ground state's moments on plutonium are the spins alone, without the orbital moments that spin–orbit coupling brings. The real moments on plutonium, and their order, may be quite different, and in many such metals they vanish.", "DFT can miss strong correlation in the 5f bands of plutonium, so the real states at the Fermi level may be quite different.", "r²SCAN can give a metal moments that are too large, or that the real one lacks, and can choose the wrong order."], "caution": "The crystal's structure or ground state is in some doubt; see the notes after the results.", "values": {"mean_charges_e": {"Pu": 1.42, "Ni": -0.55, "Si": -0.16}, "mean_basin_volumes_Å3": {"Pu": 19.1, "Ni": 13.3, "Si": 14.6}}, "structure": {"cell": {"a": 3.946, "c": 9.631}, "sites": [["Pu", "2a", 0, 0, 0], ["Ni", "4d", 0, 0.5, 0.25], ["Si", "4e", 0, 0, 0.3719]], "relaxed_in": "r²SCAN", "starting_structure": "a calculated one from the Materials Project"}, "ground_state": {"method": "r²SCAN", "program": "our DFT code", "energy_above_hull_meV_per_atom": 0, "magnetic_order": "antiferromagnetic"}, "notes_on_the_results": {"notes": ["The remaining notes are on the crystal's structure and ground state.", "Learned potentials relaxed some other structures of this formula and put them higher, and DFT didn't calculate them, so one may still be lower."]}, "run_times": {"this_property": ["Our DFT code, r²SCAN single point with Bader charges (10 atoms, 588 k-points, spin-polarised): 40 s on 16 vCPUs (AMD EPYC)."]}}